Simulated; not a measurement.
{"formula": "Ba2RuN2", "space_group": "I4/mmm", "property": "band gap under pressure", "method": {"name": "r²SCAN, from cells of slightly less and more volume with the shape and atoms relaxed, at 0 K", "program": "dft", "known_error": "In our tests of r²SCAN on nine mostly stiff crystals without moments, the gap's dE/d ln V was on average 1.0 eV from the measured one and its dE/dP 7 meV per GPa, though a soft crystal's error per GPa can be many times that."}, "caution": "The crystal's structure or ground state is in some doubt; see the notes after the results.", "structure": {"cell": {"a": 4.165, "c": 13.085}, "sites": [["Ba", "4e", 0, 0, 0.3612], ["Ru", "2a", 0, 0, 0], ["N", "4e", 0, 0, 0.1382]], "relaxed_in": "r²SCAN", "starting_structure": "a calculated one from the Materials Project"}, "values": {"gap_slope_with_pressure_meV_per_GPa": null, "gap_slope_with_log_volume_eV": null, "least_direct_gap_slope_with_log_volume_eV": null, "hydrostatic_bulk_modulus_GPa": 60.9}, "ground_state": {"method": "r²SCAN", "program": "dft", "energy_above_hull_meV_per_atom": 82, "band_gap_eV": 0.06, "magnetic_order": "none"}, "notes_on_the_results": {"notes": ["With 1% less and more volume (steps of 0.01 in ln V), and the shape and atoms relaxed, the pressure changes by +0.62 and −0.59 GPa, which is a bulk modulus of 60.9 GPa. Each 1% of volume changes a by 0.36% and c by 0.29%.", "The r²SCAN gap falls under 0.05 eV, which counts as none, when squeezed, so no slope is given. From the squeezed cell to the stretched one, the conduction bands begin 0.044, 0.062 and 0.079 eV above the top of the valence bands.", "The remaining notes are on the crystal's structure and ground state.", "In r²SCAN, a gap as narrow as this crystal's is often half the real one, or less."]}, "run_times": {"this_property": ["r²SCAN relaxation in a fixed cell, 7 runs (5 atoms, 800 k-points): from 10 s (1 step) to 19 s (4 steps) on 4 vCPUs (AMD EPYC), summing to 93 s.", "r²SCAN single point with band energies, 3 runs (5 atoms, 400 k-points, bands at 184 k-points): 10 to 11 s each on 4 vCPUs (AMD EPYC), summing to 31 s.", "Together these used 8.3 vCPU-minutes."]}}